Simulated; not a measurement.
{"formula": "CaZn2P2", "space_group": "P-3m1", "property": "shifts of the vibrations at Γ with pressure", "method": {"name": "harmonic modes at Γ, from force constants by perturbation theory in r²SCAN, in cells with 2% less and more volume, with the shape and atoms relaxed", "program": "The DFT code, with our own scripts for the modes and their slopes", "known_error": "In our tests on 14 insulators without moments, half of 62 measured slopes, all under 10 cm⁻¹ per GPa, were met within 0.4, and nine in ten within 1.1."}, "notes": ["A Grüneisen parameter is −d ln ν/d ln V, and a slope is that times the frequency over the bulk modulus, both at zero pressure and 0 K.", "In our tests, two codes' Grüneisen parameters differed by up to 0.15 for lines above 170 cm⁻¹, and mostly by up to 0.4 for those from 90 to 150, and none under 90 was compared. For a line near 90 cm⁻¹ that pressure softens fast, they were −5.9 and −4.4.", "Polar modes are taken at their transverse frequencies.", "The remaining notes are on the crystal's structure and ground state.", "The gap in r²SCAN is typically 20 to 30% too narrow, by our tests."], "values": {"highest_mode_slope_cm-1_per_GPa": 4.8, "highest_mode_gruneisen_parameter": 1.17, "least_gruneisen_parameter_of_modes_from_50_cm-1": 1.0, "modes": [{"frequency_cm-1": 92, "symmetry": "Eg", "allowed_in": "Raman", "gruneisen_parameter": 1.0, "slope_cm-1_per_GPa": 1.2, "kinetic_energy_and_motion": "Zn 77%, P 23%"}, {"frequency_cm-1": 134, "symmetry": "A1g", "allowed_in": "Raman", "gruneisen_parameter": 1.5, "slope_cm-1_per_GPa": 2.7, "kinetic_energy_and_motion": "Zn 99%"}, {"frequency_cm-1": 156, "symmetry": "Eu", "allowed_in": "infrared", "gruneisen_parameter": 2.1, "slope_cm-1_per_GPa": 4.5, "kinetic_energy_and_motion": "Ca 76%, Zn 24%"}, {"frequency_cm-1": 214, "symmetry": "A2u", "allowed_in": "infrared", "gruneisen_parameter": 2.17, "slope_cm-1_per_GPa": 6.3, "kinetic_energy_and_motion": "P 73%, Zn 19%; stretches Zn–P"}, {"frequency_cm-1": 231, "symmetry": "A2u", "allowed_in": "infrared", "gruneisen_parameter": 1.28, "slope_cm-1_per_GPa": 4.0, "kinetic_energy_and_motion": "Ca 75%, Zn 25%"}, {"frequency_cm-1": 272, "symmetry": "Eu", "allowed_in": "infrared", "gruneisen_parameter": 1.84, "slope_cm-1_per_GPa": 6.8, "kinetic_energy_and_motion": "P 73%, Zn 20%; stretches Zn–P"}, {"frequency_cm-1": 280, "symmetry": "Eg", "allowed_in": "Raman", "gruneisen_parameter": 1.7, "slope_cm-1_per_GPa": 6.4, "kinetic_energy_and_motion": "P 77%, Zn 23%; stretches Zn–P"}, {"frequency_cm-1": 303, "symmetry": "A1g", "allowed_in": "Raman", "gruneisen_parameter": 1.17, "slope_cm-1_per_GPa": 4.8, "kinetic_energy_and_motion": "P 99%; stretches Zn–P"}], "bulk_modulus_GPa": 74, "percent_change_of_axes_for_1_percent_of_volume": {"a": 0.3, "c": 0.39}}, "structure": {"cell": {"a": 4.013, "c": 6.812}, "sites": [["Ca", "1a", 0, 0, 0], ["Zn", "2d", "1/3", "2/3", 0.3668], ["P", "2d", "1/3", "2/3", 0.7367]], "relaxed_in": "r²SCAN", "starting_structure": "a measured one from the Crystallography Open Database"}, "ground_state": {"method": "r²SCAN", "program": "dft", "energy_above_hull_meV_per_atom": 0, "magnetic_order": "none"}, "notes_on_the_results": {"notes": ["A separate calculation of its harmonic spectrum, by frozen waves, found no imaginary mode at its own wavevectors."]}, "run_times": {"this_property": ["r²SCAN relaxation in a fixed cell, 5 runs (5 atoms, 450 k-points): from 9 s (1 step) to 15 s (4 steps) on 4 vCPUs (AMD EPYC), summing to 58 s.", "r²SCAN DFPT Γ-point phonons with their ground state, 3 runs (5 atoms, 288 k-points): 12 to 14 s each on 16 vCPUs (AMD EPYC), summing to 38 s.", "Together these used 14 vCPU-minutes."]}}